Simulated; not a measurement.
{"formula": "C26H31NO3", "space_group": "P1", "property": "relaxed structure and formation energy", "method": {"name": "r²SCAN+rVV10", "program": "dft", "known_error": "On molecular and organic crystals with hydrogen in our tests, none with a Hubbard U, it put 14 formation energies 0.1 eV per atom below their measured enthalpies, and made volumes 5% too small, on average. Its competing phases and elements may have used any of our builds. Put on one zero, their energies agreed within 0.13 meV per atom in nine of ten, but about one magnetic run in fifty ended in another state."}, "notes": ["The hull is built from a list of measured and predicted phases of these elements, in the same method. Most of those were relaxed by a learned potential and then loosely by DFT, which in a few left the potential's cell as it was.", "The formation energy leaves out zero-point energy, which matters with so much hydrogen.", "The cohesive energy is relative to free atoms, and not to free molecules.", "An organic compound can lie far above the hull and still keep, since its bonds change only over high barriers.", "The groups are judged by their atoms' distances, and leave out bonds to metals.", "A label such as C1 counts that element's sites, in the structure's order.", "The formation energy is relative to graphite, H₂ molecules, O₂ molecules and N₂ molecules.", "Our list of phases has no other structure of this formula, so none was compared.", "In a crystal of molecules, the gap in r²SCAN+rVV10 was typically 35 to 45% narrower than by G₀W₀ in our tests."], "values": {"formation_energy_eV_per_atom": -0.17, "energy_above_hull_meV_per_atom": 128, "cohesive_energy_eV_per_atom": 4.86, "band_gap_eV": 4.3, "gap_is_direct": true, "least_direct_gap_eV": 4.3, "density_g_per_cm3": 1.31, "volume_Å3_per_atom": 8.45, "magnetic_order": "none", "covalent_groups_of_non_metals_per_formula_unit": {"C26H31NO3": 1}, "dimensions_of_bonding": 0, "is_polar": true, "nearest_neighbours_Å": {"C–H": 1.08, "C–O": 1.21, "C–N": 1.34, "C–C": 1.39}, "neighbours": {"C1, C3 and C21": "1 H at 1.09 to 1.10 Å and 3 C at 1.51 to 1.54 Å", "C2, C7, C8, C10, C12, C13, C14, C16, C20 and C26": "1 H at 1.08 to 1.09 Å and 2 C at 1.39 to 1.40 Å (C–C–C 119 to 121°)", "C4, C5, C9, C15, C19 and C25": "2 H at 1.09 to 1.10 Å (106 to 108° apart) and 2 C at 1.50 to 1.54 Å (C–C–C 110 to 113°)", "C6 and C17": "2 H at 1.09 to 1.10 Å (108° apart), 1 N at 1.46 to 1.47 Å and 1 C at 1.52 to 1.53 Å (N–C–C 102 to 104°)", "C11 and C22": "3 C at 1.39 to 1.50 Å", "C18": "2 H at 1.09 Å (108° apart), 1 O at 1.44 Å and 1 C at 1.50 Å (O–C–C 113°)", "C23": "1 O at 1.24 Å, 1 N at 1.34 Å (O–C–N 122°) and 1 C at 1.51 Å", "C24": "2 O at 1.21 and 1.35 Å (123° apart) and 1 C at 1.51 Å", "H1, H2, H3, H4, H5, H6, H7, H8, H9, H10, H11, H12, H13, H14, H15, H16, H17, H18, H19, H20, H21, H22, H23, H24, H25, H26, H27, H28, H29, H30 and H31": "1 C at 1.08 to 1.10 Å", "O1 and O3": "1 C at 1.21 to 1.24 Å", "O2": "2 C at 1.35 and 1.44 Å (117° apart)", "N": "3 C (1 at 1.34, 1 at 1.46 and 1 at 1.47 Å)"}, "lowest_mixture_of_other_formulas": [{"formula": "CH4", "space_group": "I-43m", "share_of_atoms": 0.451, "formation_energy_eV_per_atom": -0.258, "structure_is_from": "the Materials Project"}, {"formula": "C", "share_of_atoms": 0.336}, {"formula": "NH3·H2O", "space_group": "Pbca", "share_of_atoms": 0.115, "formation_energy_eV_per_atom": -0.675}, {"formula": "H2O", "space_group": "R-3", "share_of_atoms": 0.098, "formation_energy_eV_per_atom": -1.067, "structure_is_from": "the Materials Project"}], "energy_above_that_mixture_meV_per_atom": 128}, "structure": {"cell": {"a": 5.667, "b": 8.793, "c": 11.271, "alpha": 109.18, "beta": 93.99, "gamma": 100.91}, "sites": [["C", "1a", 0, 0, 0], ["C", "1a", -0.0008, 0.0476, 0.4042], ["C", "1a", -0.0009, 0.5068, 0.5205], ["C", "1a", 0.0467, 0.882, 0.8759], ["C", "1a", 0.0487, 0.6366, 0.4573], ["C", "1a", 0.0513, 0.5856, 0.6644], ["C", "1a", 0.0979, 0.1161, 0.532], ["C", "1a", 0.1804, 0.3764, 0.0123], ["C", "1a", 0.2338, 0.1312, 0.0689], ["C", "1a", 0.2499, 0.4937, 0.9563], ["C", "1a", 0.3034, 0.2499, 0.0004], ["C", "1a", 0.4428, 0.4851, 0.8862], ["C", "1a", 0.4904, 0.2385, 0.9258], ["C", "1a", 0.5605, 0.356, 0.8693], ["C", "1a", 0.6045, 0.37, 0.3628], ["C", "1a", 0.613, 0.9558, 0.4628], ["C", "1a", 0.6228, 0.5496, 0.5969], ["C", "1a", 0.6389, 0.8852, 0.2323], ["C", "1a", 0.6671, 0.5032, 0.3034], ["C", "1a", 0.712, 0.0211, 0.5903], ["C", "1a", 0.7281, 0.4227, 0.4993], ["C", "1a", 0.755, 0.9669, 0.3684], ["C", "1a", 0.8137, 0.7813, 0.7895], ["C", "1a", 0.9141, 0.9076, 0.0862], ["C", "1a", 0.9415, 0.5652, 0.3176], ["C", "1a", 0.9557, 0.1026, 0.6254], ["H", "1a", 0.0226, 0.4613, 0.2697], ["H", "1a", 0.0346, 0.1565, 0.7248], ["H", "1a", 0.0312, 0.385, 0.0677], ["H", "1a", 0.0749, 0.494, 0.7082], ["H", "1a", 0.1133, 0.058, 0.3325], ["H", "1a", 0.1061, 0.4144, 0.4847], ["H", "1a", 0.1611, 0.8035, 0.8952], ["H", "1a", 0.1513, 0.9525, 0.8253], ["H", "1a", 0.1559, 0.5934, 0.9704], ["H", "1a", 0.2116, 0.6871, 0.6975], ["H", "1a", 0.2028, 0.2005, 0.1645], ["H", "1a", 0.2449, 0.6843, 0.4693], ["H", "1a", 0.2878, 0.1795, 0.5588], ["H", "1a", 0.3807, 0.0695, 0.0786], ["H", "1a", 0.4076, 0.3335, 0.3598], ["H", "1a", 0.4217, 0.8963, 0.4357], ["H", "1a", 0.4463, 0.8865, 0.2229], ["H", "1a", 0.4996, 0.5797, 0.8457], ["H", "1a", 0.4745, 0.4911, 0.6354], ["H", "1a", 0.5811, 0.137, 0.9122], ["H", "1a", 0.5548, 0.6345, 0.5581], ["H", "1a", 0.5865, 0.608, 0.3495], ["H", "1a", 0.588, 0.4543, 0.2034], ["H", "1a", 0.5991, 0.0088, 0.662], ["H", "1a", 0.6562, 0.7569, 0.1952], ["H", "1a", 0.6615, 0.2594, 0.3056], ["H", "1a", 0.7094, 0.3476, 0.8136], ["H", "1a", 0.7134, 0.313, 0.5267], ["H", "1a", 0.8599, 0.0624, 0.9822], ["H", "1a", 0.9867, 0.6561, 0.2711], ["H", "1a", 0.9713, 0.7422, 0.5057], ["O", "1a", 0.6193, 0.8255, 0.8028], ["O", "1a", 0.7409, 0.9683, 0.15], ["O", "1a", 0.9965, 0.7966, 0.101], ["N", "1a", 0.8289, 0.643, 0.6962]], "relaxed_in": "r²SCAN+rVV10", "before_relaxation": {"source": "a measured one from the Crystallography Open Database", "space_group": "P1", "cell": {"a": 5.854, "b": 9.037, "c": 11.352, "alpha": 108.59, "beta": 93.94, "gamma": 101.23}, "sites": [["C", "1a", 0, 0, 0], ["C", "1a", 0.0009, 0.0539, 0.4023], ["C", "1a", 0.0019, 0.5206, 0.5218], ["C", "1a", 0.0442, 0.8843, 0.8768], ["C", "1a", 0.0483, 0.6384, 0.4516], ["C", "1a", 0.0557, 0.6027, 0.6637], ["C", "1a", 0.098, 0.1182, 0.5263], ["C", "1a", 0.1856, 0.3682, 0.0165], ["C", "1a", 0.2252, 0.1267, 0.0701], ["C", "1a", 0.2571, 0.485, 0.9643], ["C", "1a", 0.2998, 0.2458, 0.0045], ["C", "1a", 0.4418, 0.4807, 0.8995], ["C", "1a", 0.4858, 0.242, 0.9371], ["C", "1a", 0.5561, 0.3594, 0.8851], ["C", "1a", 0.6184, 0.3829, 0.3676], ["C", "1a", 0.6337, 0.9655, 0.462], ["C", "1a", 0.64, 0.5644, 0.5971], ["C", "1a", 0.6531, 0.8993, 0.2356], ["C", "1a", 0.6795, 0.5072, 0.3049], ["C", "1a", 0.7325, 0.0275, 0.5864], ["C", "1a", 0.7387, 0.439, 0.5018], ["C", "1a", 0.7676, 0.9761, 0.3688], ["C", "1a", 0.8212, 0.7861, 0.7904], ["C", "1a", 0.9091, 0.9098, 0.0834], ["C", "1a", 0.9422, 0.5653, 0.316], ["C", "1a", 0.965, 0.1063, 0.6194], ["H", "1a", 0.0106, 0.4761, 0.2746], ["H", "1a", 0.0315, 0.151, 0.7034], ["H", "1a", 0.0575, 0.3721, 0.0607], ["H", "1a", 0.0848, 0.5281, 0.7052], ["H", "1a", 0.0935, 0.063, 0.3405], ["H", "1a", 0.0943, 0.4394, 0.4945], ["H", "1a", 0.1328, 0.8125, 0.8956], ["H", "1a", 0.1394, 0.9453, 0.8339], ["H", "1a", 0.1779, 0.5669, 0.9738], ["H", "1a", 0.1909, 0.6926, 0.6867], ["H", "1a", 0.1986, 0.1836, 0.1543], ["H", "1a", 0.2168, 0.6764, 0.457], ["H", "1a", 0.2562, 0.1705, 0.5476], ["H", "1a", 0.3513, 0.0731, 0.0772], ["H", "1a", 0.4494, 0.3569, 0.3669], ["H", "1a", 0.4745, 0.9159, 0.4407], ["H", "1a", 0.4878, 0.9015, 0.2316], ["H", "1a", 0.491, 0.5599, 0.8649], ["H", "1a", 0.5131, 0.513, 0.6315], ["H", "1a", 0.5649, 0.1599, 0.9264], ["H", "1a", 0.5811, 0.6333, 0.5581], ["H", "1a", 0.6111, 0.5974, 0.3436], ["H", "1a", 0.6131, 0.4611, 0.2169], ["H", "1a", 0.6412, 0.0158, 0.6482], ["H", "1a", 0.6633, 0.7878, 0.2062], ["H", "1a", 0.6636, 0.2859, 0.3198], ["H", "1a", 0.6826, 0.3558, 0.8398], ["H", "1a", 0.7241, 0.345, 0.5286], ["H", "1a", 0.8812, 0.0551, 0.981], ["H", "1a", 0.9768, 0.6445, 0.2748], ["H", "1a", 0.9839, 0.7301, 0.4915], ["O", "1a", 0.6304, 0.8234, 0.806], ["O", "1a", 0.7585, 0.9772, 0.1535], ["O", "1a", 0.9689, 0.7931, 0.0921], ["N", "1a", 0.8392, 0.6569, 0.6956]]}}, "measured": ["Measured at 294 K: a = 5.854 Å, b = 9.037 Å, c = 11.352 Å, α = 108.59°, β = 93.94° and γ = 101.23° (Shang et al., Acta Crystallographica E, 2012; COD 2236315). The relaxed volume is 6.7% smaller. In the measured cell, the relaxed fractional coordinates put every atom but H within 0.21 Å of its measured place, and every H within 0.35 Å. A measured place of H is often rough, above all where it was found with X-rays, which hardly see H and put it too near the atom that it is bonded to."], "notes_on_the_results": {"notes": ["DFT reaches this structure both by itself and after a learned potential has taken the relaxation's first steps. No distortion of lower symmetry was looked for, except any that an order of spins or orbitals brings, so the crystal may be unstable against one.", "Its volume ends 7% smaller than in the measured structure from which it began. The calculation leaves out thermal and zero-point expansion.", "The strongest bonds, judged by their lengths, form separate C₂₆H₃₁O₃N groups, and the shortest contact between those is H–H at 2.03 Å. Between atoms other than H it is C–O at 3.28 Å.", "No moments survive from a start with parallel spins.", "The band gap is direct, at the zone-boundary point k = (0.5, 0, −0.5). The valence bands are as high at the zone-boundary point k = (0.5, −0.5, 0), to within 0.01 eV. Here k is in the reciprocal axes of the conventional cell."]}, "run_times": {"relaxation_and_ground_state": ["The learned potential PET-MAD, first guess at the structure, which DFT may not use (61 atoms): 64 s on 4 vCPUs (AMD EPYC).", "r²SCAN+rVV10 single point, 2 runs (61 atoms, 24 k-points, spin-polarised): 24 to 26 s each on 16 vCPUs (AMD EPYC).", "r²SCAN+rVV10 relaxation, 3 runs (61 atoms): from 30 s (12 k-points, 12 steps) to 51 s (24 k-points, 12 steps) on 16 vCPUs (AMD EPYC), summing to 2.1 min.", "r²SCAN+rVV10 single point with band energies, 2 runs (61 atoms, 24 k-points): 33 s (bands at 62 k-points) and 55 s (bands at 114 k-points) on 16 vCPUs (AMD EPYC).", "Together these used 75 vCPU-minutes."]}}